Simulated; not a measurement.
{"formula": "C6H9N3O5S", "space_group": "Cc", "property": "effective masses", "method": {"name": "r²SCAN+rVV10 without spin–orbit coupling or phonons, as the bare bands' conductivity masses, averaged over each edge's carriers at 300 K", "program": "The DFT code and BoltzTraP2 26.3.1"}, "notes": ["A carrier's mass is the harmonic mean over directions.", "The distance to the next band is the least at one k-point, among the states within 0.1 eV of the edge.", "A density-of-states mass gives the effective density of states at 300 K, and can lie under the conductivity mass where a band isn't parabolic.", "Values are capped at 50 mₑ. A heavier mass is only rough, and the interpolation's noise can make it far too light.", "Coordinates of k are in the reciprocal axes of the conventional cell.", "The remaining notes are on the crystal's structure and ground state.", "In a crystal of molecules, the gap in r²SCAN+rVV10 was typically 35 to 45% narrower than by G₀W₀ in our tests."], "structure": {"cell": {"a": 14.135, "b": 8.091, "c": 8.401, "beta": 106.39}, "sites": [["C", "4a", 0, 0.004, 0], ["C", "4a", 0.0458, 0.1385, 0.5779], ["C", "4a", 0.0526, 0.1508, 0.021], ["C", "4a", 0.1428, 0.137, 0.6771], ["C", "4a", 0.15, 0.1508, 0.1178], ["C", "4a", 0.1959, 0.0094, 0.1966], ["H", "4a", 0.0176, 0.2634, 0.9631], ["H", "4a", 0.1765, 0.2494, 0.737], ["H", "4a", 0.1809, 0.392, 0.0521], ["H", "4a", 0.2068, 0.3574, 0.2566], ["H", "4a", 0.2719, 0.0139, 0.272], ["H", "4a", 0.2785, 0.2802, 0.146], ["H", "4a", 0.4017, 0.2124, 0.7819], ["H", "4a", 0.4246, 0.4991, 0.422], ["H", "4a", 0.5009, 0.0826, 0.8109], ["O", "4a", 0.0431, 0.4527, 0.6396], ["O", "4a", 0.2089, 0.4197, 0.4435], ["O", "4a", 0.313, 0.3943, 0.6883], ["O", "4a", 0.3261, 0.2364, 0.4869], ["O", "4a", 0.3878, 0.2095, 0.0923], ["N", "4a", 0.2063, 0.3031, 0.1419], ["N", "4a", 0.2841, 0.3484, 0.5404], ["N", "4a", 0.4464, 0.1267, 0.8568], ["S", "4a", 0.4781, 0.1751, 0.0502]], "relaxed_in": "r²SCAN+rVV10", "starting_structure": "a measured one from the Crystallography Open Database"}, "values": {"electron_mass_mₑ": 12, "electron_masses_by_direction_mₑ": {"along c": 7.8, "along b": 11, "normal to the bc plane": 33}, "electron_density_of_states_mass_mₑ": 9.2, "effective_density_of_conduction_states_at_300_K_per_cm3": 7e+20, "conduction_bottom_at": "zone-boundary point k = (1, 0, 0)", "distance_to_the_next_conduction_band_eV": 0.0, "hole_mass_mₑ": 43, "hole_masses_by_direction_mₑ": {"at 6° from c": 23, "at 6° from the normal to the bc plane": "over 50", "along b": "over 50"}, "hole_density_of_states_mass_mₑ": 18, "effective_density_of_valence_states_at_300_K_per_cm3": 2e+21, "valence_top_at": "near k = (1, 0.31, 0)", "distance_to_the_next_valence_band_eV": 0.0}, "ground_state": {"method": "r²SCAN+rVV10", "program": "dft", "energy_above_hull_meV_per_atom": 354, "magnetic_order": "none"}, "notes_on_the_results": {"notes": ["The valence band comes within 0.02 eV of its top at the zone-boundary point k = (1, 0, 0) too.", "Holes, whose edge lies at a point near k = (1, 0.31, 0): 22.7 mₑ at 6° from c, 67 at 6° from the normal to the bc plane and 99 along b, with a harmonic mean of 43.4. Their band comes within 0.02 eV of that edge at the zone-boundary point k = (1, 0, 0), where the gap counts as direct. Their density-of-states mass, with all bands and valleys, is 18.3 mₑ. At the edge's own wavevector, the next band lies 0.08 eV lower. Among the states within 0.1 eV of the edge, that vertical distance falls to zero.", "The remaining notes are on the crystal's structure and ground state.", "Another structure of this formula, in space group P2_1/c, made of separate C₆H₉ON₃ and SO₄ groups, lies 155 meV per atom below the crystal."], "on_the_method": {"known_error": "We have no test on crystals of molecules or on bands as narrow as its electrons' and holes', whose masses depend strongly on the functional, and whose real carriers often hop as small polarons."}}, "run_times": {"this_property": ["r²SCAN+rVV10 single point with band energies, 6 runs (48 atoms, 3×3×3 k-mesh): from 8 s (bands at 7 k-points) to 72 s (bands at 320 k-points) on 16 vCPUs (AMD EPYC), summing to 3.8 min.", "BoltzTraP2, band interpolation and Boltzmann transport (48 atoms, 8 bands, 131 irreducible k-points): 4 s on 4 vCPUs (Intel Xeon).", "Together these used 60 vCPU-minutes."]}}